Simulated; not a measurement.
{"material": "amorphous SiO₂/largely crystalline HfO₂ with an oxide layer of 75% Sn and 25% Ca", "family": "dipole layers between amorphous silica and largely crystalline hafnia", "design": {"dopant": "Ca", "codopant": "Sn", "share": 75}, "added_cations_1e14_per_cm2": {"Ca": 1.81, "Sn": 5.44}, "method": "Learned potentials made this structure. NEP89 quenched the two films, and PET-MAD relaxed them, and then, with every mass set to 25 u, melted the middle of the stack at 5000 K, held it at 3200 K for 4.5 ps, cooled it to 1400 K in 9 ps and then to 100 K, and relaxed it. r²SCAN at 500 eV (PAW, Γ point, dipole correction) then relaxed it for up to 12 steps, towards 0.12 eV/Å. Atoms tagged 0 stayed where the potentials put them, and those tagged 2 moved as one body. The undoped stacks' and crystalline oxides' values were calculated beforehand in the DFT code, with the same PAW files. A threshold shift is the vacuum step of a blank, which is the same stack with a layer of HfO₂, less this stack's.", "check_against_measurements": "This method missed its check: for six elements, differences between mean shifts were 0.32 V off, where 0.25 was allowed and predicting no change gives 0.44. That supports a large change's direction, and not its size. The other quantities are unchecked. No measured shift was compared for Ca. No measured shift was compared for Sn.", "limits": "There is no silicon channel, gate metal or fixed charge, and the layer was put at the interface by hand. The potentials have no explicit long-range electrostatics. PET-MAD's energies favour large dipoles more than r²SCAN's do, so it probably exaggerates differences between layers. The slab's free faces can set its gap. The melt's height is fixed by an assumed volume for each oxide, which the added thickness mostly repeats.", "note": "This is one small glass. Its step scatters from glass to glass by 0.6 to 1.2 V, depending on the layer, so only the mean of many is a prediction. A state's shares are as the DFT code divides it among the atoms, and another division would give other shares.", "zero_of_the_shifts": "The blank only adds HfO₂ to HfO₂, which should shift nothing, yet its vacuum step lies 0.26 ± 0.05 V from that of the stack with no layer, for an unknown cause. So the zero of these shifts is unsure by about that much, and those from the blank were mostly more negative than the measured ones. This layer's mean shift is negative from the blank and positive from the stack with no layer, so the calculation doesn't show which way it moves a threshold.", "threshold_shift_of_all_cells_V": {"mean": -0.205, "standard_error": 0.081, "cells": 120, "mean_from_the_stack_with_no_layer": 0.043}, "r2SCAN": {"vacuum_step_hafnia_less_silica_eV": -0.499, "slab_gap_eV": 0.605, "highest_filled_state_shares": {"O": 0.95, "Si": 0.0, "Hf": 0.05, "Sn": 0.0, "Ca": 0.0}, "lowest_empty_state_shares": {"O": 0.52, "Si": 0.01, "Hf": 0.01, "Sn": 0.46, "Ca": 0.0}, "threshold_shift_V": -0.467, "largest_force_left_eV_per_angstrom": 1.805, "dopants": {"Ca": {"effective_coordination_number": 5.58, "oxygen_bond_angstrom": 2.382, "share_of_its_oxygens_on_Si": 0.42, "share_of_its_oxygens_on_Hf": 0.67}, "Sn": {"effective_coordination_number": 4.48, "oxygen_bond_angstrom": 2.001, "share_of_its_oxygens_on_Si": 0.38, "share_of_its_oxygens_on_Hf": 0.58}}, "Si_O_Si_bridges": 41, "oxygens_on_one_Si": 14, "O_O_bonds": 0}, "HSE06_on_that_structure": {"vacuum_step_hafnia_less_silica_eV": -0.453, "slab_gap_eV": 1.471}, "structure_from_the_learned_potentials": {"cell_angstrom": [10.5, 10.5, 29.0], "elements": "O Si Si Si O O O Si O O O O O O O Si O O Si Si O O Si O O Si O O Si O Si O Si O Si O O O Si O O O O O Si Si O O O Si O O O O Si O O Si O O O O O Si O Si O Si Si Si O O O O Hf O O O Hf Hf O Hf O Hf Hf O O Hf O O O O Hf O O O O Hf Hf O O O Hf O O Hf O O O O Hf O Hf Hf O O Hf Hf Hf O O O O O O O O O Hf O O Hf Hf Hf Hf O O O O Hf O O O O O O Sn O Sn O O Ca O O Sn Sn O O O Sn O Ca O O O Sn", "tags": "0001010110010101001110110111000101111000000100001001010101111010110001011212121111122222121211121222222211212221121212112122121111212212112221111111111111111111111111", "positions_angstrom": [[7.743, 0.365, 5.49], [9.655, 6.299, 8.109], [7.18, 1.645, 6.365], [8.541, 7.239, 10.828], [1.966, 5.513, 5.692], [2.714, 4.001, 9.578], [10.245, 7.582, 7.324], [2.272, 9.16, 10.238], [1.298, 10.334, 10.812], [6.762, 8.245, 5.296], [7.498, 1.3, 7.943], [9.553, 0.913, 10.268], [8.402, 5.485, 7.458], [5.334, 0.32, 12.234], [0.429, 5.288, 8.03], [9.983, 2.57, 16.386], [3.124, 0.401, 6.716], [3.268, 7.054, 7.454], [1.783, 6.577, 12.007], [2.049, 3.801, 11.018], [7.012, 7.044, 10.24], [9.973, 4.476, 5.739], [5.597, 6.748, 10.944], [5.343, 8.014, 11.96], [5.882, 6.712, 7.283], [4.186, 4.842, 12.811], [9.146, 8.771, 10.734], [7.216, 10.267, 10.059], [1.796, 0.036, 7.586], [5.55, 1.588, 6.166], [4.544, 6.226, 8.041], [1.912, 7.666, 10.786], [3.195, 3.532, 8.133], [9.419, 6.524, 9.661], [6.963, 5.656, 16.841], [3.104, 6.192, 18.5], [0.426, 1.255, 16.157], [1.057, 1.199, 8.481], [6.973, 10.341, 8.492], [4.412, 6.795, 5.156], [4.245, 4.676, 7.659], [9.366, 8.758, 5.304], [4.045, 2.17, 8.242], [1.23, 5.157, 11.425], [7.913, 9.271, 5.885], [8.308, 4.665, 6.061], [7.144, 5.593, 5.257], [2.264, 9.379, 8.632], [3.278, 3.674, 12.09], [2.872, 6.86, 5.877], [5.365, 10.351, 8.134], [4.615, 6.524, 9.642], [7.734, 9.245, 7.533], [3.755, 9.528, 10.703], [6.051, 6.814, 5.671], [1.102, 2.484, 10.901], [7.751, 3.126, 6.035], [8.602, 10.267, 10.94], [3.486, 9.375, 13.392], [3.817, 8.319, 15.739], [3.199, 6.191, 12.804], [1.903, 3.441, 7.121], [0.994, 7.267, 13.23], [0.908, 4.65, 6.598], [4.58, 4.397, 14.313], [4.52, 9.438, 12.124], [0.64, 10.018, 6.615], [0.274, 8.526, 6.124], [4.538, 0.976, 7.284], [0.644, 1.139, 10.094], [1.712, 7.989, 5.486], [8.355, 0.047, 12.504], [5.768, 5.624, 17.943], [2.143, 5.826, 22.022], [5.001, 2.476, 19.703], [10.116, 2.33, 21.816], [0.34, 3.976, 16.479], [2.144, 9.326, 22.025], [1.974, 4.254, 18.28], [4.795, 5.72, 19.673], [3.793, 0.857, 19.532], [9.672, 5.727, 19.749], [0.769, 0.506, 20.218], [3.61, 9.325, 23.423], [6.274, 0.582, 22.321], [7.39, 2.333, 22.023], [4.862, 5.831, 21.839], [6.274, 7.58, 22.321], [0.504, 5.886, 18.151], [4.905, 0.579, 23.795], [6.692, 4.146, 16.055], [7.72, 4.082, 23.84], [9.123, 9.108, 19.855], [3.566, 3.899, 19.539], [5.485, 10.084, 17.558], [7.387, 9.331, 22.026], [6.023, 4.161, 20.26], [3.61, 2.324, 23.423], [8.867, 2.33, 23.404], [10.159, 7.58, 23.77], [7.718, 0.583, 23.838], [10.115, 5.829, 21.816], [3.609, 5.825, 23.421], [4.862, 9.33, 21.84], [10.122, 8.666, 18.199], [10.012, 2.388, 19.646], [2.462, 7.574, 23.839], [5.825, 2.26, 17.864], [2.462, 4.075, 23.839], [4.905, 7.576, 23.796], [1.03, 0.575, 22.304], [8.424, 10.472, 16.63], [10.195, 9.66, 16.384], [1.03, 4.075, 22.301], [1.33, 2.295, 18.443], [2.461, 0.575, 23.844], [10.113, 6.058, 16.2], [8.867, 5.829, 23.403], [1.698, 7.743, 18.41], [6.022, 1.48, 15.203], [10.16, 4.077, 23.772], [0.837, 7.504, 20.2], [10.157, 0.58, 23.771], [4.905, 4.079, 23.797], [5.576, 7.55, 20.146], [4.863, 2.332, 21.84], [6.131, 0.733, 20.191], [7.302, 9.348, 19.015], [5.151, 9.461, 19.544], [3.192, 8.906, 19.175], [2.144, 2.324, 22.025], [4.912, 10.005, 15.686], [1.029, 7.576, 22.301], [8.866, 9.329, 23.403], [7.401, 0.721, 18.11], [7.389, 5.83, 22.024], [1.639, 9.656, 17.325], [5.436, 5.396, 11.881], [7.72, 7.58, 23.838], [6.274, 4.081, 22.322], [10.115, 9.33, 21.816], [3.572, 1.12, 15.764], [0.855, 4.183, 20.121], [8.775, 0.751, 19.653], [8.826, 3.977, 19.879], [3.39, 3.949, 16.782], [6.801, 0.845, 13.43], [7.076, 2.801, 12.96], [7.825, 3.86, 14.387], [9.078, 2.349, 17.729], [8.536, 7.278, 20.18], [7.813, 7.678, 14.162], [8.533, 6.726, 12.306], [8.469, 5.784, 17.467], [4.856, 2.858, 16.035], [2.183, 8.197, 14.544], [6.439, 9.601, 14.463], [8.917, 5.421, 14.71], [9.577, 7.922, 15.604], [2.101, 0.403, 18.766], [1.018, 9.771, 14.727], [4.172, 6.126, 16.204], [6.476, 6.718, 15.748], [1.569, 6.966, 16.121], [9.07, 2.515, 15.044], [1.796, 1.233, 14.492]]}, "structure_after_r2SCAN": {"cell_angstrom": [10.5, 10.5, 29.0], "elements": "O Si Si Si O O O Si O O O O O O O Si O O Si Si O O Si O O Si O O Si O Si O Si O Si O O O Si O O O O O Si Si O O O Si O O O O Si O O Si O O O O O Si O Si O Si Si Si O O O O Hf O O O Hf Hf O Hf O Hf Hf O O Hf O O O O Hf O O O O Hf Hf O O O Hf O O Hf O O O O Hf O Hf Hf O O Hf Hf Hf O O O O O O O O O Hf O O Hf Hf Hf Hf O O O O Hf O O O O O O Sn O Sn O O Ca O O Sn Sn O O O Sn O Ca O O O Sn", "tags": "0001010110010101001110110111000101111000000100001001010101111010110001011212121111122222121211121222222211212221121212112122121111212212112221111111111111111111111111", "positions_angstrom": [[7.743, 0.365, 5.49], [9.655, 6.299, 8.109], [7.18, 1.645, 6.365], [8.414, 6.982, 10.843], [1.966, 5.513, 5.692], [2.688, 3.989, 9.581], [10.245, 7.582, 7.324], [2.401, 9.201, 10.21], [1.519, 10.414, 10.86], [6.762, 8.245, 5.296], [7.498, 1.3, 7.943], [9.663, 0.564, 10.187], [8.402, 5.485, 7.458], [5.46, 0.518, 12.0], [0.429, 5.288, 8.03], [9.978, 3.028, 15.844], [3.124, 0.401, 6.716], [3.268, 7.054, 7.454], [1.774, 6.62, 11.904], [1.976, 3.806, 10.99], [6.958, 7.062, 10.149], [9.973, 4.476, 5.739], [5.539, 6.834, 10.885], [5.398, 8.113, 11.938], [5.882, 6.712, 7.283], [4.163, 4.912, 12.684], [8.93, 8.504, 11.272], [7.291, 10.122, 10.042], [1.796, 0.036, 7.586], [5.55, 1.588, 6.166], [4.544, 6.226, 8.041], [1.994, 7.713, 10.724], [3.195, 3.532, 8.133], [9.421, 6.517, 9.676], [7.145, 6.0, 16.424], [3.299, 6.534, 18.138], [0.396, 1.649, 15.564], [1.057, 1.199, 8.481], [6.973, 10.341, 8.492], [4.412, 6.795, 5.156], [4.245, 4.676, 7.659], [9.366, 8.758, 5.304], [4.045, 2.17, 8.242], [1.188, 5.192, 11.378], [7.913, 9.271, 5.885], [8.308, 4.665, 6.061], [7.144, 5.593, 5.257], [2.264, 9.379, 8.632], [3.197, 3.708, 12.098], [2.872, 6.86, 5.877], [5.365, 10.351, 8.134], [4.545, 6.61, 9.62], [7.734, 9.245, 7.533], [3.919, 9.536, 10.553], [6.051, 6.814, 5.671], [1.005, 2.494, 10.904], [7.751, 3.126, 6.035], [8.62, 10.112, 10.992], [3.552, 9.684, 13.205], [3.906, 8.574, 15.448], [3.187, 6.262, 12.705], [1.903, 3.441, 7.121], [0.998, 7.366, 13.101], [0.908, 4.65, 6.598], [4.658, 4.568, 14.154], [4.674, 9.62, 11.974], [0.64, 10.018, 6.615], [0.274, 8.526, 6.124], [4.538, 0.976, 7.284], [0.692, 1.091, 10.084], [1.712, 7.989, 5.486], [8.465, 0.239, 12.466], [5.947, 5.848, 17.526], [2.307, 6.135, 21.65], [5.195, 2.795, 19.395], [10.28, 2.64, 21.444], [0.431, 4.339, 15.946], [2.308, 9.636, 21.653], [2.203, 4.539, 18.009], [5.007, 6.022, 19.318], [3.984, 1.208, 19.062], [9.851, 6.004, 19.413], [0.971, 0.854, 19.831], [3.774, 9.634, 23.051], [6.438, 0.891, 21.949], [7.553, 2.643, 21.652], [5.026, 6.141, 21.467], [6.438, 7.889, 21.949], [0.704, 6.13, 17.82], [5.069, 0.888, 23.424], [6.955, 4.543, 15.519], [7.884, 4.391, 23.468], [9.271, 9.373, 19.532], [3.738, 4.242, 19.259], [5.656, 10.394, 17.221], [7.551, 9.641, 21.654], [6.21, 4.479, 19.873], [3.774, 2.634, 23.051], [9.03, 2.64, 23.032], [10.323, 7.89, 23.398], [7.882, 0.892, 23.466], [10.279, 6.139, 21.444], [3.772, 6.135, 23.049], [5.025, 9.64, 21.468], [10.281, 8.95, 17.825], [10.191, 2.695, 19.247], [2.626, 7.884, 23.467], [6.114, 2.626, 17.542], [2.626, 4.385, 23.467], [5.069, 7.886, 23.424], [1.194, 0.885, 21.932], [8.46, 10.778, 16.211], [10.166, 9.905, 16.086], [1.194, 4.384, 21.929], [1.499, 2.602, 17.955], [2.625, 0.884, 23.472], [10.269, 6.353, 15.917], [9.03, 6.138, 23.031], [1.861, 8.055, 18.043], [6.009, 1.732, 14.898], [10.324, 4.386, 23.4], [1.005, 7.833, 19.801], [10.321, 0.889, 23.399], [5.069, 4.388, 23.425], [5.695, 7.867, 19.74], [5.026, 2.641, 21.468], [6.31, 1.057, 19.802], [7.464, 9.65, 18.683], [5.314, 9.778, 19.208], [3.309, 9.296, 18.697], [2.308, 2.633, 21.653], [5.096, 10.193, 15.387], [1.193, 7.886, 21.929], [9.029, 9.639, 23.032], [7.559, 1.029, 17.793], [7.552, 6.14, 21.652], [1.701, 10.148, 16.81], [5.386, 5.454, 11.752], [7.884, 7.889, 23.466], [6.438, 4.39, 21.95], [10.279, 9.639, 21.444], [3.678, 1.286, 15.55], [1.02, 4.435, 19.751], [8.989, 1.057, 19.219], [8.987, 4.265, 19.423], [3.646, 4.174, 16.54], [6.906, 1.195, 13.196], [7.082, 3.1, 12.568], [8.006, 4.454, 13.631], [9.247, 2.671, 17.241], [8.701, 7.554, 19.807], [7.954, 8.0, 13.819], [8.188, 6.057, 12.164], [8.617, 6.143, 17.109], [5.284, 3.339, 15.807], [2.277, 8.378, 14.263], [6.556, 9.843, 14.143], [9.092, 5.845, 14.435], [9.693, 8.246, 15.214], [2.269, 0.725, 18.386], [1.006, 9.945, 14.253], [4.327, 6.416, 15.93], [6.606, 7.114, 15.399], [1.694, 7.292, 15.849], [9.077, 3.006, 14.501], [2.042, 1.073, 14.699]]}, "run_times": ["melt and quench of 2 cells with the learned potential PET-MAD, 64 runs (166 atoms): 2,030 to 5,473 s each on 4 vCPUs (AMD EPYC, Intel Xeon).", "r²SCAN relaxation, 126 runs (166 atoms): 122 to 878 s each on 16 vCPUs (AMD EPYC, Intel Xeon).", "HSE06 single point, 4 runs (166 atoms): 543 to 712 s each on 16 vCPUs (AMD EPYC, Intel Xeon)."]}